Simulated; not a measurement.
{"material": "amorphous Si₀.₇Y₀.₃O₁.₈₅ on InAlAs₂", "family": "amorphous insulators on silicon, germanium and other cubic channels", "design": {"channel": "InAlAs2", "host": "Si", "guest": "Y", "share": 0.3, "nitrogen": 0}, "what": "one periodic stack of amorphous Si₀.₇Y₀.₃O₁.₈₅ and InAlAs₂(001), with two interfaces", "formula": "Al24In24Y16As40O110Si37", "method": "A stack is periodic, with two abrupt interfaces on InAlAs₂(001), and has no native oxide, interlayer, hydrogen or fixed charge. Both of the channel's faces end in Al and In. The insulator has just enough extra anions to take the electrons of the faces' cut bonds. The channel is an unstrained, ordered cell of eight atoms, and not a random alloy. The insulator was melted and quenched between the faces by the learned potential PET-MAD, with every mass set to 25 u, under restraints that keep the channel whole, its back bonds free of anions, the anions apart and the film unpolarised. Then r²SCAN relaxed it for up to about eight steps at one k-point, with the channel's inner planes held, and lined up the two sides by the potentials at their atoms. The insulator's edges are medians over 6 cells of the glass alone, which PET-MAD quenched and r²SCAN relaxed. They are from PBE0 with 1/ε∞ of exact exchange, in one snapshot of PET-MAD's zero-point and 300 K vibrations. The channel's edges are HSE06's at r²SCAN's lattice, with the valence edge raised as spin–orbit coupling raises r²SCAN's. The code is our DFT code, but for the channel's lattice and spin–orbit shift and the glass's ε∞, which are VASP's.", "check_against_measurements": {"summary": "This method failed its check, against internal photoemission from one group on 12 channels and photoemission from seven groups on silicon. Between channels, a change in the insulator's conduction edge over the channel's valence edge was 0.68 eV off (root mean square), where 0.5 was allowed and predicting no change gives 0.70. A change of insulator was 0.69 eV off for electrons, against 0.64, and 0.87 for holes, against 0.92. Without silica, both were about twice as far off as predicting no change. Against internal photoemission, the conduction edges of insulators other than silica lay 0.5 eV too low on silicon, on average, and 0.5 eV too high on germanium. Barriers for holes were 0.7 eV too high on average, and Al₂O₃'s and HfO₂'s on silicon 0.9 to 2.3 eV too high. Nine of the alloy channels weren't compared, SiGe among them. The channel's gap, which the barrier for electrons subtracts, is unchecked, as are the density, the permittivity and the bonds.", "properties": {}}, "caveats": ["The potential feels no long-range field, and it sets where the ions near the interface end up, and so the interface's dipole. Melting eight pairs again in r²SCAN moved their mean barriers by up to 0.7 eV, and the standard errors leave that out.", "A stack has a gap if r²SCAN gives it over 0.3 eV at its one k-point. The others are averaged in, and the mean is unsound if they are the majority.", "By our own rule, a cell is partly crystallised if its cations' strongest Bragg peak is over half a perfect crystal's. Glassy ones have 0.15 to 0.4 of it, and some lie between.", "The hybrid's gaps of these glasses can miss those of real films by about 2 eV either way. Silica's is 9.9 eV against a measured 8.9 (Afanas'ev and Stesmans, 2000)."], "this_stack": {"electron_barrier_ev": 2.147, "hole_barrier_ev": 4.305, "r2scan_gap_at_one_k_point_ev": 1.673}, "mean_of_all_stacks": {"electron_barrier_ev": 2.525, "hole_barrier_ev": 3.926, "percent_with_a_gap": 100.0}, "partly_crystallised": false, "strongest_bragg_peak_of_the_cations": 0.169, "mean_atom_of_the_channel_faces": {"bonds_to_insulator_anions": 2.188, "bonds_to_insulator_cations": 0.062, "bonds_along_the_face": 0.0, "share_with_under_four_bonds": 0.062}, "largest_force_left_ev_angstrom": 0.052, "quench_ps": 13.8, "structure_from_learned_potential": {"lattice_angstrom": [[11.771, 0.0, 0.0], [0.0, 11.771, 0.0], [0.0, 0.0, 34.225]], "sites_fractional": [["Al", 0.0085, 0.0045, 0.4271], ["In", 0.2157, 0.2316, 0.4239], ["Al", 0.0405, 0.5494, 0.4332], ["In", 0.2364, 0.7376, 0.4273], ["Al", 0.5094, 0.0106, 0.4262], ["In", 0.6921, 0.234, 0.4359], ["Al", 0.4942, 0.5294, 0.4285], ["In", 0.7258, 0.708, 0.426], ["As", 0.0951, 0.3786, 0.3866], ["As", 0.3862, 0.1373, 0.3859], ["As", 0.1206, 0.881, 0.3831], ["As", 0.3798, 0.6321, 0.3816], ["As", 0.6025, 0.3825, 0.3885], ["As", 0.8761, 0.1372, 0.3934], ["As", 0.6159, 0.8678, 0.3869], ["As", 0.8924, 0.6243, 0.3832], ["Al", 0.9911, 0.2465, 0.3448], ["In", 0.257, 0.0059, 0.343], ["Al", 0.0007, 0.755, 0.3426], ["In", 0.2452, 0.4922, 0.344], ["Al", 0.5008, 0.2574, 0.3432], ["In", 0.7544, 0.0014, 0.3471], ["Al", 0.502, 0.7521, 0.3423], ["In", 0.7494, 0.4967, 0.3446], ["As", 0.1142, 0.125, 0.3009], ["As", 0.3858, 0.375, 0.3009], ["As", 0.1142, 0.625, 0.3009], ["As", 0.3858, 0.875, 0.3009], ["As", 0.6142, 0.125, 0.3009], ["As", 0.8858, 0.375, 0.3009], ["As", 0.6142, 0.625, 0.3009], ["As", 0.8858, 0.875, 0.3009], ["Al", 0.0, 0.0, 0.2579], ["In", 0.25, 0.25, 0.2579], ["Al", 0.0, 0.5, 0.2579], ["In", 0.25, 0.75, 0.2579], ["Al", 0.5, 0.0, 0.2579], ["In", 0.75, 0.25, 0.2579], ["Al", 0.5, 0.5, 0.2579], ["In", 0.75, 0.75, 0.2579], ["As", 0.1142, 0.375, 0.215], ["As", 0.3858, 0.125, 0.215], ["As", 0.1142, 0.875, 0.215], ["As", 0.3858, 0.625, 0.215], ["As", 0.6142, 0.375, 0.215], ["As", 0.8858, 0.125, 0.215], ["As", 0.6142, 0.875, 0.215], ["As", 0.8858, 0.625, 0.215], ["Al", 0.0, 0.25, 0.172], ["In", 0.25, 0.0, 0.172], ["Al", 0.0, 0.75, 0.172], ["In", 0.25, 0.5, 0.172], ["Al", 0.5, 0.25, 0.172], ["In", 0.75, 0.0, 0.172], ["Al", 0.5, 0.75, 0.172], ["In", 0.75, 0.5, 0.172], ["As", 0.1142, 0.125, 0.129], ["As", 0.3858, 0.375, 0.129], ["As", 0.1142, 0.625, 0.129], ["As", 0.3858, 0.875, 0.129], ["As", 0.6142, 0.125, 0.129], ["As", 0.8858, 0.375, 0.129], ["As", 0.6142, 0.625, 0.129], ["As", 0.8858, 0.875, 0.129], ["Al", 0.9999, 0.9979, 0.0835], ["In", 0.2495, 0.2499, 0.0876], ["Al", 0.0098, 0.4959, 0.0863], ["In", 0.2563, 0.7474, 0.0819], ["Al", 0.4999, 0.9983, 0.0882], ["In", 0.7531, 0.2489, 0.0858], ["Al", 0.5048, 0.5043, 0.0864], ["In", 0.753, 0.7494, 0.0841], ["As", 0.1302, 0.3781, 0.0419], ["As", 0.393, 0.1286, 0.0475], ["As", 0.1115, 0.8685, 0.04], ["As", 0.4093, 0.6243, 0.0389], ["As", 0.6351, 0.3971, 0.0449], ["As", 0.8752, 0.1199, 0.0409], ["As", 0.6131, 0.8854, 0.0423], ["As", 0.8981, 0.6211, 0.045], ["Al", 0.9998, 0.2522, 0.0046], ["In", 0.2515, 0.0053, 0.006], ["Al", 0.9657, 0.7308, 0.987], ["In", 0.3032, 0.4647, 0.9991], ["Al", 0.5083, 0.2737, 0.0115], ["In", 0.6838, 0.05, 0.9957], ["Al", 0.5264, 0.757, 0.9935], ["In", 0.7988, 0.4823, 0.9959], ["Si", 0.3568, 0.8845, 0.487], ["O", 0.122, 0.1354, 0.8055], ["Y", 0.117, 0.3733, 0.6385], ["Y", 0.1068, 0.7496, 0.6218], ["O", 0.8304, 0.0605, 0.8669], ["Si", 0.1578, 0.6024, 0.9338], ["O", 0.387, 0.5738, 0.5712], ["O", 0.278, 0.4563, 0.6172], ["Y", 0.5811, 0.5592, 0.5172], ["O", 0.7186, 0.387, 0.6284], ["O", 0.7183, 0.6545, 0.8965], ["Si", 0.7395, 0.9762, 0.6661], ["O", 0.2962, 0.281, 0.7375], ["O", 0.3945, 0.9441, 0.4469], ["Si", 0.2325, 0.7668, 0.7153], ["O", 0.9887, 0.1608, 0.7209], ["Si", 0.5437, 0.8375, 0.5475], ["Si", 0.5714, 0.0827, 0.7181], ["O", 0.322, 0.7549, 0.4792], ["O", 0.6226, 0.7354, 0.5306], ["O", 0.1267, 0.2062, 0.6201], ["O", 0.7533, 0.5331, 0.5122], ["O", 0.7684, 0.462, 0.9355], ["O", 0.0254, 0.9475, 0.732], ["Si", 0.1831, 0.2944, 0.5233], ["O", 0.9358, 0.4909, 0.4628], ["O", 0.0402, 0.0231, 0.5249], ["Si", 0.5134, 0.4648, 0.7417], ["O", 0.1935, 0.5435, 0.4444], ["O", 0.5462, 0.027, 0.7604], ["Si", 0.26, 0.5039, 0.5678], ["O", 0.6598, 0.322, 0.4877], ["Y", 0.7581, 0.0436, 0.5786], ["Si", 0.7527, 0.7281, 0.9353], ["O", 0.4103, 0.8868, 0.8907], ["O", 0.0812, 0.3832, 0.7019], ["O", 0.2192, 0.1641, 0.5177], ["O", 0.2768, 0.7173, 0.6147], ["O", 0.8541, 0.3354, 0.7271], ["O", 0.0769, 0.3169, 0.846], ["O", 0.2441, 0.3634, 0.5579], ["O", 0.5018, 0.3522, 0.7133], ["Y", 0.1879, 0.4876, 0.857], ["O", 0.6124, 0.3909, 0.5581], ["Si", 0.8912, 0.9336, 0.9417], ["O", 0.9441, 0.2669, 0.6553], ["Si", 0.9697, 0.0348, 0.702], ["O", 0.5433, 0.0049, 0.9397], ["Y", 0.2173, 0.4461, 0.7486], ["O", 0.4063, 0.4913, 0.4695], ["O", 0.6355, 0.273, 0.8306], ["O", 0.5043, 0.4266, 0.6253], ["Y", 0.1484, 0.9497, 0.7851], ["O", 0.8366, 0.981, 0.7027], ["Si", 0.3948, 0.2625, 0.7065], ["Si", 0.6266, 0.4518, 0.6023], ["Si", 0.0364, 0.2445, 0.8086], ["O", 0.4108, 0.108, 0.8719], ["Si", 0.1038, 0.6698, 0.7819], ["O", 0.0465, 0.2952, 0.5303], ["O", 0.1307, 0.5576, 0.5855], ["O", 0.3136, 0.3573, 0.8413], ["O", 0.5915, 0.1916, 0.98], ["Y", 0.7629, 0.2697, 0.6709], ["O", 0.9328, 0.967, 0.8048], ["O", 0.057, 0.6992, 0.449], ["O", 0.7393, 0.2461, 0.9], ["O", 0.6421, 0.7396, 0.9627], ["Si", 0.8736, 0.5633, 0.496], ["Si", 0.9883, 0.3008, 0.7245], ["Si", 0.0621, 0.1177, 0.9289], ["O", 0.4537, 0.1384, 0.7028], ["Y", 0.2922, 0.7554, 0.8555], ["Y", 0.9433, 0.3898, 0.9153], ["O", 0.7272, 0.073, 0.7998], ["O", 0.6995, 0.8632, 0.7811], ["O", 0.2783, 0.5586, 0.9498], ["O", 0.0787, 0.157, 0.9739], ["O", 0.9411, 0.8995, 0.4545], ["Si", 0.9427, 0.2997, 0.561], ["O", 0.4753, 0.6523, 0.6421], ["O", 0.9198, 0.8756, 0.9824], ["O", 0.0972, 0.4841, 0.9164], ["O", 0.1785, 0.6683, 0.892], ["Si", 0.4216, 0.9828, 0.8539], ["O", 0.6679, 0.1829, 0.7227], ["O", 0.805, 0.0525, 0.9426], ["Si", 0.3827, 0.4217, 0.6453], ["O", 0.2396, 0.5423, 0.5209], ["O", 0.9209, 0.3538, 0.9792], ["O", 0.4654, 0.7836, 0.5814], ["O", 0.6364, 0.9127, 0.5703], ["O", 0.0451, 0.3223, 0.769], ["O", 0.9349, 0.6473, 0.6022], ["Si", 0.7512, 0.5218, 0.8926], ["Y", 0.8723, 0.8515, 0.7585], ["O", 0.0798, 0.8912, 0.5864], ["O", 0.0081, 0.989, 0.9236], ["O", 0.8581, 0.7002, 0.4801], ["O", 0.7595, 0.8714, 0.6374], ["O", 0.8696, 0.9015, 0.559], ["O", 0.4621, 0.9009, 0.5171], ["Si", 0.4343, 0.625, 0.686], ["O", 0.966, 0.5638, 0.5314], ["Si", 0.8229, 0.1392, 0.905], ["O", 0.3455, 0.2984, 0.6627], ["Si", 0.27, 0.4902, 0.4789], ["Si", 0.0012, 0.1643, 0.6297], ["O", 0.9739, 0.4113, 0.5901], ["O", 0.1416, 0.7765, 0.6811], ["O", 0.084, 0.6749, 0.964], ["Si", 0.9931, 0.5489, 0.5763], ["O", 0.612, 0.4355, 0.7731], ["Si", 0.6355, 0.3114, 0.8753], ["O", 0.8273, 0.3259, 0.5396], ["O", 0.6117, 0.0881, 0.4477], ["O", 0.7527, 0.0971, 0.6423], ["Si", 0.1544, 0.0528, 0.5007], ["Si", 0.6908, 0.2974, 0.5322], ["O", 0.9012, 0.1973, 0.8093], ["Si", 0.0049, 0.905, 0.5483], ["O", 0.3612, 0.7262, 0.7035], ["O", 0.225, 0.3524, 0.4813], ["O", 0.3538, 0.5085, 0.6828], ["O", 0.541, 0.9567, 0.8312], ["O", 0.8524, 0.6645, 0.9597], ["O", 0.2478, 0.8758, 0.7424], ["O", 0.9494, 0.1956, 0.9121], ["O", 0.6447, 0.4539, 0.8712], ["O", 0.9959, 0.046, 0.6548], ["O", 0.5357, 0.578, 0.7145], ["O", 0.3998, 0.3209, 0.9804], ["Si", 0.8531, 0.0668, 0.8204], ["O", 0.6749, 0.1725, 0.5488], ["O", 0.6184, 0.9835, 0.6891], ["Y", 0.2508, 0.1873, 0.8499], ["O", 0.0281, 0.8015, 0.5172], ["O", 0.81, 0.8464, 0.9178], ["O", 0.9778, 0.7082, 0.7697], ["O", 0.1568, 0.7686, 0.8104], ["O", 0.9289, 0.1786, 0.587], ["O", 0.8649, 0.488, 0.8698], ["O", 0.3282, 0.0185, 0.9503], ["O", 0.3051, 0.9562, 0.8294], ["O", 0.2434, 0.9509, 0.5028], ["O", 0.1255, 0.5421, 0.7997], ["Si", 0.4299, 0.9284, 0.938], ["Si", 0.9738, 0.7807, 0.4745], ["Y", 0.4509, 0.1773, 0.9355], ["O", 0.6006, 0.6059, 0.4524], ["Y", 0.4666, 0.4526, 0.8297], ["Y", 0.7217, 0.2808, 0.7755], ["O", 0.3988, 0.4813, 0.768], ["O", 0.4199, 0.8201, 0.966], ["O", 0.1688, 0.1472, 0.903], ["O", 0.3571, 0.5898, 0.8455], ["Si", 0.4003, 0.6831, 0.6026], ["O", 0.5157, 0.3009, 0.8958], ["Si", 0.6265, 0.9709, 0.7937], ["O", 0.1873, 0.6536, 0.7425], ["O", 0.1148, 0.0862, 0.4551], ["O", 0.6527, 0.5823, 0.5909], ["Y", 0.7527, 0.7499, 0.5861]]}, "structure_after_r2scan": {"lattice_angstrom": [[11.771, 0.0, 0.0], [0.0, 11.771, 0.0], [0.0, 0.0, 34.225]], "sites_fractional": [["Al", 0.0077, 0.0007, 0.4284], ["In", 0.2148, 0.2275, 0.4241], ["Al", 0.0373, 0.5445, 0.4347], ["In", 0.2344, 0.7324, 0.4283], ["Al", 0.5093, 0.0141, 0.4285], ["In", 0.6951, 0.2364, 0.4379], ["Al", 0.4948, 0.5237, 0.4277], ["In", 0.7261, 0.7068, 0.4264], ["As", 0.0936, 0.3752, 0.3871], ["As", 0.3858, 0.1359, 0.3866], ["As", 0.1206, 0.8781, 0.3845], ["As", 0.3783, 0.6303, 0.3822], ["As", 0.6041, 0.3792, 0.3885], ["As", 0.8757, 0.1354, 0.3947], ["As", 0.6131, 0.8673, 0.3888], ["As", 0.893, 0.6243, 0.3841], ["Al", 0.9896, 0.2438, 0.3448], ["In", 0.2554, 0.0038, 0.3434], ["Al", 0.0005, 0.755, 0.3428], ["In", 0.2438, 0.4905, 0.3443], ["Al", 0.5, 0.2559, 0.3431], ["In", 0.7532, 0.9994, 0.3478], ["Al", 0.5007, 0.7515, 0.3429], ["In", 0.75, 0.4969, 0.3447], ["As", 0.1142, 0.125, 0.3009], ["As", 0.3858, 0.375, 0.3009], ["As", 0.1142, 0.625, 0.3009], ["As", 0.3858, 0.875, 0.3009], ["As", 0.6142, 0.125, 0.3009], ["As", 0.8858, 0.375, 0.3009], ["As", 0.6142, 0.625, 0.3009], ["As", 0.8858, 0.875, 0.3009], ["Al", 0.0, 0.0, 0.2579], ["In", 0.25, 0.25, 0.2579], ["Al", 0.0, 0.5, 0.2579], ["In", 0.25, 0.75, 0.2579], ["Al", 0.5, 0.0, 0.2579], ["In", 0.75, 0.25, 0.2579], ["Al", 0.5, 0.5, 0.2579], ["In", 0.75, 0.75, 0.2579], ["As", 0.1142, 0.375, 0.215], ["As", 0.3858, 0.125, 0.215], ["As", 0.1142, 0.875, 0.215], ["As", 0.3858, 0.625, 0.215], ["As", 0.6142, 0.375, 0.215], ["As", 0.8858, 0.125, 0.215], ["As", 0.6142, 0.875, 0.215], ["As", 0.8858, 0.625, 0.215], ["Al", 0.0, 0.25, 0.172], ["In", 0.25, 0.0, 0.172], ["Al", 0.0, 0.75, 0.172], ["In", 0.25, 0.5, 0.172], ["Al", 0.5, 0.25, 0.172], ["In", 0.75, 0.0, 0.172], ["Al", 0.5, 0.75, 0.172], ["In", 0.75, 0.5, 0.172], ["As", 0.1142, 0.125, 0.129], ["As", 0.3858, 0.375, 0.129], ["As", 0.1142, 0.625, 0.129], ["As", 0.3858, 0.875, 0.129], ["As", 0.6142, 0.125, 0.129], ["As", 0.8858, 0.375, 0.129], ["As", 0.6142, 0.625, 0.129], ["As", 0.8858, 0.875, 0.129], ["Al", 0.0034, 0.9944, 0.0847], ["In", 0.2475, 0.2506, 0.0878], ["Al", 0.0087, 0.4945, 0.0857], ["In", 0.2532, 0.7481, 0.0823], ["Al", 0.5002, 0.9955, 0.088], ["In", 0.7508, 0.2516, 0.0872], ["Al", 0.5037, 0.5036, 0.0862], ["In", 0.751, 0.7489, 0.0847], ["As", 0.1247, 0.3719, 0.0401], ["As", 0.3864, 0.1221, 0.0482], ["As", 0.1039, 0.862, 0.039], ["As", 0.4013, 0.6195, 0.0383], ["As", 0.6288, 0.3906, 0.044], ["As", 0.8768, 0.1198, 0.0437], ["As", 0.6079, 0.8761, 0.0417], ["As", 0.887, 0.6128, 0.0451], ["Al", 0.9918, 0.2472, 0.0032], ["In", 0.2485, 0.9957, 0.007], ["Al", 0.9492, 0.7134, 0.9868], ["In", 0.3011, 0.453, 0.9989], ["Al", 0.5035, 0.2612, 0.0121], ["In", 0.695, 0.0486, 0.0046], ["Al", 0.5187, 0.7455, 0.993], ["In", 0.7885, 0.4725, 0.9946], ["Si", 0.3529, 0.8833, 0.4886], ["O", 0.099, 0.1221, 0.8104], ["Y", 0.1181, 0.3609, 0.6469], ["Y", 0.102, 0.7438, 0.6233], ["O", 0.799, 0.037, 0.8678], ["Si", 0.1409, 0.5878, 0.9359], ["O", 0.3791, 0.5773, 0.5756], ["O", 0.2668, 0.4532, 0.6185], ["Y", 0.5805, 0.5513, 0.5157], ["O", 0.7093, 0.3815, 0.6318], ["O", 0.7021, 0.6324, 0.8955], ["Si", 0.7286, 0.971, 0.666], ["O", 0.2857, 0.2682, 0.7385], ["O", 0.3961, 0.95, 0.4507], ["Si", 0.2137, 0.7427, 0.7196], ["O", 0.9755, 0.1517, 0.7244], ["Si", 0.5372, 0.8324, 0.55], ["Si", 0.5575, 0.0757, 0.7168], ["O", 0.324, 0.7533, 0.4789], ["O", 0.6102, 0.7273, 0.5322], ["O", 0.1244, 0.1982, 0.6249], ["O", 0.7553, 0.5383, 0.518], ["O", 0.75, 0.4397, 0.9342], ["O", 0.0078, 0.9368, 0.7333], ["Si", 0.1821, 0.2896, 0.5248], ["O", 0.9264, 0.4887, 0.4628], ["O", 0.036, 0.0193, 0.527], ["Si", 0.5018, 0.4564, 0.7434], ["O", 0.1906, 0.5363, 0.4458], ["O", 0.529, 0.0191, 0.7588], ["Si", 0.257, 0.503, 0.5689], ["O", 0.6627, 0.3283, 0.4901], ["Y", 0.755, 0.0394, 0.5781], ["Si", 0.7401, 0.705, 0.9341], ["O", 0.3915, 0.8724, 0.8889], ["O", 0.0716, 0.3707, 0.7096], ["O", 0.2169, 0.1583, 0.5205], ["O", 0.275, 0.7299, 0.6188], ["O", 0.8415, 0.3242, 0.7308], ["O", 0.0492, 0.305, 0.8529], ["O", 0.2415, 0.3615, 0.5589], ["O", 0.4889, 0.3452, 0.7146], ["Y", 0.1667, 0.4729, 0.8608], ["O", 0.6114, 0.3915, 0.5604], ["Si", 0.8675, 0.9138, 0.9421], ["O", 0.9395, 0.2622, 0.6574], ["Si", 0.9554, 0.028, 0.7041], ["O", 0.532, 0.9905, 0.9334], ["Y", 0.2051, 0.4218, 0.7606], ["O", 0.4062, 0.4831, 0.4683], ["O", 0.6047, 0.2547, 0.8295], ["O", 0.4954, 0.4223, 0.626], ["Y", 0.1254, 0.9339, 0.788], ["O", 0.8215, 0.9778, 0.7037], ["Si", 0.3827, 0.256, 0.7066], ["Si", 0.621, 0.4499, 0.6052], ["Si", 0.0136, 0.2304, 0.8154], ["O", 0.3973, 0.0942, 0.872], ["Si", 0.0869, 0.6572, 0.7866], ["O", 0.0448, 0.2898, 0.5311], ["O", 0.1326, 0.5675, 0.5839], ["O", 0.2774, 0.3439, 0.8302], ["O", 0.5868, 0.1727, 0.9822], ["Y", 0.7575, 0.2624, 0.6726], ["O", 0.9111, 0.9541, 0.8055], ["O", 0.0562, 0.694, 0.4511], ["O", 0.697, 0.2164, 0.9007], ["O", 0.6337, 0.7132, 0.9634], ["Si", 0.8731, 0.5609, 0.4979], ["Si", 0.9756, 0.2906, 0.7307], ["Si", 0.0339, 0.1003, 0.9275], ["O", 0.4411, 0.1325, 0.7008], ["Y", 0.2773, 0.7367, 0.8584], ["Y", 0.9264, 0.3704, 0.9133], ["O", 0.7077, 0.0617, 0.7993], ["O", 0.6804, 0.853, 0.7792], ["O", 0.2621, 0.5359, 0.9481], ["O", 0.057, 0.1482, 0.9708], ["O", 0.9423, 0.8952, 0.4562], ["Si", 0.9453, 0.298, 0.5635], ["O", 0.4674, 0.6509, 0.6465], ["O", 0.8965, 0.8554, 0.9826], ["O", 0.0722, 0.4751, 0.9182], ["O", 0.1607, 0.6548, 0.8941], ["Si", 0.4046, 0.9703, 0.8529], ["O", 0.654, 0.1751, 0.7225], ["O", 0.7812, 0.0309, 0.944], ["Si", 0.3736, 0.4191, 0.6458], ["O", 0.2477, 0.5374, 0.5213], ["O", 0.9102, 0.3454, 0.9777], ["O", 0.4705, 0.7824, 0.5872], ["O", 0.6355, 0.9088, 0.5693], ["O", 0.0262, 0.3085, 0.776], ["O", 0.9318, 0.6416, 0.6014], ["Si", 0.7309, 0.4985, 0.8915], ["Y", 0.8537, 0.8385, 0.7584], ["O", 0.0696, 0.889, 0.5897], ["O", 0.9835, 0.9703, 0.9239], ["O", 0.8582, 0.6979, 0.4827], ["O", 0.7518, 0.8645, 0.6384], ["O", 0.8647, 0.8962, 0.5592], ["O", 0.4504, 0.8963, 0.5218], ["Si", 0.4232, 0.618, 0.6893], ["O", 0.972, 0.5518, 0.5311], ["Si", 0.7902, 0.1164, 0.9059], ["O", 0.3319, 0.2961, 0.6634], ["Si", 0.2706, 0.4827, 0.4793], ["Si", 0.9967, 0.1589, 0.632], ["O", 0.9841, 0.4081, 0.5923], ["O", 0.1238, 0.7405, 0.6848], ["O", 0.0751, 0.6633, 0.9671], ["Si", 0.9964, 0.5452, 0.5766], ["O", 0.5993, 0.4247, 0.7746], ["Si", 0.6043, 0.2916, 0.8743], ["O", 0.8278, 0.3284, 0.5439], ["O", 0.6127, 0.0917, 0.4497], ["O", 0.7447, 0.0914, 0.6423], ["Si", 0.1499, 0.0491, 0.5025], ["Si", 0.6922, 0.2998, 0.5348], ["O", 0.8793, 0.1831, 0.8148], ["Si", 0.0007, 0.9007, 0.5502], ["O", 0.346, 0.7125, 0.709], ["O", 0.2246, 0.3457, 0.4826], ["O", 0.3463, 0.5019, 0.6836], ["O", 0.5218, 0.9433, 0.8292], ["O", 0.8446, 0.6421, 0.9566], ["O", 0.2205, 0.8554, 0.7454], ["O", 0.9168, 0.1751, 0.9112], ["O", 0.622, 0.4328, 0.8711], ["O", 0.9853, 0.0414, 0.6574], ["O", 0.5255, 0.5712, 0.7176], ["O", 0.3984, 0.3096, 0.9797], ["Si", 0.8299, 0.0512, 0.8221], ["O", 0.6754, 0.1733, 0.5499], ["O", 0.6051, 0.9778, 0.6876], ["Y", 0.2368, 0.1684, 0.8509], ["O", 0.0284, 0.7975, 0.5194], ["O", 0.7923, 0.8253, 0.9168], ["O", 0.9655, 0.7044, 0.7729], ["O", 0.142, 0.7557, 0.8149], ["O", 0.9297, 0.1756, 0.5887], ["O", 0.8414, 0.4618, 0.8675], ["O", 0.3215, 0.007, 0.9501], ["O", 0.2863, 0.9532, 0.8287], ["O", 0.2358, 0.9445, 0.5035], ["O", 0.0981, 0.5313, 0.8063], ["Si", 0.4199, 0.9152, 0.9359], ["Si", 0.9743, 0.7767, 0.4765], ["Y", 0.4493, 0.1597, 0.9367], ["O", 0.6032, 0.5977, 0.4522], ["Y", 0.4436, 0.4322, 0.8308], ["Y", 0.7037, 0.2693, 0.7766], ["O", 0.3869, 0.4723, 0.7695], ["O", 0.4146, 0.8061, 0.9636], ["O", 0.1391, 0.1223, 0.8998], ["O", 0.3364, 0.5682, 0.8486], ["Si", 0.3954, 0.6857, 0.6067], ["O", 0.4789, 0.2918, 0.8921], ["Si", 0.6075, 0.9603, 0.792], ["O", 0.1741, 0.6324, 0.749], ["O", 0.1114, 0.0836, 0.457], ["O", 0.6497, 0.5805, 0.5964], ["Y", 0.7471, 0.7427, 0.5865]]}, "definitions": "The barrier for holes is the channel's valence edge less the insulator's, and that for electrons is the insulator's conduction edge less the channel's. By our own rule, the glass's valence edge passes over one filled level for every 20 anions, which in oxides usually puts it 0.2 to 0.7 eV under the highest, and with nitrogen can put it further. Its conduction edge passes over up to as many empty levels that are spread over fewer than ten atoms.", "run_times": ["r²SCAN and HSE06 on the channel's crystal in our DFT code (8 atoms): 322 s on 16 vCPUs (Intel Xeon).", "melt, quench and vibrations of the glass with PET-MAD, 6 runs (114 atoms): 1,018 to 1,078 s each on 4 vCPUs (Intel Xeon).", "r²SCAN relaxation of the glass in our DFT code, 6 runs (114 atoms): 362 to 572 s each on 16 vCPUs (AMD EPYC, Intel Xeon).", "levels of the glass in our DFT code, once with HSE06 and twice with dielectric-dependent PBE0, 6 runs (114 atoms): 192 to 746 s each on 16 vCPUs (AMD EPYC, Intel Xeon).", "melt and quench of the insulator on the channel with PET-MAD, 10 runs (251 atoms): 737 to 5,309 s each on 16 vCPUs (AMD EPYC, Intel Xeon).", "r²SCAN relaxation of the stack in our DFT code, 10 runs (251 atoms): 177 to 470 s each on 16 vCPUs (AMD EPYC, Intel Xeon)."]}